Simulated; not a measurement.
{"formula": "Cu3SbTe4", "space_group": "I-42m", "property": "electric field gradients and quadrupole couplings", "method": {"name": "r²SCAN+rVV10", "program": "dft", "known_error": "In our tests on 74 crystals, 83 quadrupole couplings of various elements lay typically 10% from the measured ones, and within 25% four times in five, though small ones can be far off."}, "notes": ["The gradients are for atoms at rest. Vzz is the tensor's principal value of largest size. A coupling is the size of eQVzz/h, for the isotope's tabulated quadrupole moment Q (Stone, IAEA, INDC(NDS)-0833, 2021). A site's number counts its element's sites in the structure's order.", "Spin–orbit coupling is left out, which can move the gradients at and beside Sb and Te. In our tests it moved some heavy elements' by next to nothing, and Bi's in Bi₂Se₃ by over half.", "The remaining notes are on the crystal's structure and ground state.", "r²SCAN+rVV10 puts Cu's and Ag's filled d levels too high, so such a compound's gap is typically 0.6 to 1.1 eV too narrow, and can close."], "caution": "Some of these results are doubtful; see the notes after them.", "values": {"sites": {"Cu1": {"Vzz_1e21_V_per_m2": 1.16, "asymmetry": 0.0, "Vzz_axis": "along c", "isotope": "63Cu", "quadrupole_coupling_size_MHz": 6.16, "highest_NQR_line_MHz": 3.08}, "Cu2": {"Vzz_1e21_V_per_m2": -1.11, "asymmetry": 0.0, "Vzz_axis": "along c", "isotope": "63Cu", "quadrupole_coupling_size_MHz": 5.89, "highest_NQR_line_MHz": 2.95}, "Sb": {"Vzz_1e21_V_per_m2": -0.32, "asymmetry": 0.0, "isotope": "121Sb", "quadrupole_coupling_size_MHz": 4.25, "highest_NQR_line_MHz": 1.28}, "Te": {"Vzz_1e21_V_per_m2": 53.6, "asymmetry": 0.09}}}, "structure": {"cell": {"a": 6.049, "c": 11.995}, "sites": [["Cu", "2a", 0, 0, 0], ["Cu", "4d", 0, 0.5, 0.25], ["Sb", "2b", 0, 0, 0.5], ["Te", "8i", 0.2297, 0.2297, 0.136]], "relaxed_in": "r²SCAN+rVV10", "starting_structure": "a calculated one from the Alexandria database"}, "ground_state": {"method": "r²SCAN+rVV10", "program": "dft", "energy_above_hull_meV_per_atom": 28, "magnetic_order": "none"}, "notes_on_the_results": {"notes": ["By Löwdin's projections, Cu1's d orbitals hold 9.79 electrons, and dxy + dx²−y² − (dxz + dyz)/2 − dz² is +0.04, with z along the axis of Vzz; Cu2's d orbitals hold 9.79 electrons, and dxy + dx²−y² − (dxz + dyz)/2 − dz² is −0.04, with z along the axis of Vzz. These counts move charge from anions to cations, so they compare only between sites with like neighbours, and to about 0.03 electron. A positive imbalance makes Vzz more positive, but uneven p orbitals, which aren't counted, often outweigh it.", "At Sb and Te, a coarser mesh of k-points may change the gradient by up to a quarter, or by 0.04 × 10²¹ V/m² where it is small.", "The remaining notes are on the crystal's structure and ground state.", "Learned potentials relaxed some other structures of this formula and put them higher, and DFT didn't calculate them, so one may still be lower."]}, "run_times": {"this_property": ["r²SCAN+rVV10 single point with electric field gradients, 2 runs (8 atoms): 16 s (864 k-points) and 21 s (2,025 k-points) on 16 vCPUs (AMD EPYC).", "r²SCAN+rVV10 single point (8 atoms, 432 k-points): 27 s on 4 vCPUs (AMD EPYC).", "Together these used 12 vCPU-minutes."]}}